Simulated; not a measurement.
{"formula": "CeNi5", "space_group": "P6/mmm", "property": "optical response and colour of a metal", "method": {"name": "r²SCAN", "program": "dft", "known_error": "In our tests on 21 metals, its reflectance near 633 nm missed the measured one by 4 percentage points in the median, but by 19 to 28 in copper, TiN and AuAl₂, and in an earlier test by 38 in VN."}, "notes": ["The spectrum is that of independent particles, without local fields or spin–orbit coupling. The free electrons' damping isn't calculated, but taken as 0.1 eV. The transitions between bands are smeared by 0.1 eV, and their lifetimes, which would smooth peaks and dips, are left out.", "A reflectance is a flat surface's at normal incidence, and the colour is that of its mirror reflection in daylight. They and ε are means over polarisations. The film is free-standing and has that mean ε, and the sunlight is AM1.5G. The sphere is far smaller than the wavelength, and a value for a range is a mean over photon energy.", "These are the figures of the magnetic order that is given, and can change much with that order. The plasma energy and colour can be far off if the moments are false. Correlation, which makes the electrons of a narrow f band heavier, is left out, so the real plasma energies are probably lower. r²SCAN misplaces the f levels of Ce, so the transitions from or to them are unreliable.", "The lowest plasmon is taken as the first energy at which ε₁ rises through zero with an ε₂ under 2, or under 5 if that zero is sharp. The strongest peak of energy loss can lie far higher. Over 8 eV ε₁ often grazes zero, so the plasmon can be many eV wide, and another zero could have counted. Its energy hasn't been tested against measurement.", "The remaining notes are on the crystal's structure and ground state.", "r²SCAN leaves the 4f electron of trivalent Ce at the Fermi level, which can make an insulator a metal. A partly filled 4f shell has several states in r²SCAN, and a calculation can end in one that is up to 0.1 eV per atom above the lowest."], "caution": "The crystal's structure or ground state is in some doubt; see the notes after the results.", "structure": {"cell": {"a": 4.846, "c": 3.949}, "sites": [["Ce", "1a", 0, 0, 0], ["Ni", "2c", "1/3", "2/3", 0], ["Ni", "3g", 0.5, 0, 0.5]], "relaxed_in": "r²SCAN", "starting_structure": "a measured one from the Crystallography Open Database"}, "values": {"unscreened_plasma_energy_of_free_electrons_eV": 3.46, "least_unscreened_plasma_energy_over_polarisations_eV": 3.13, "polarisation_of_plasmon_and_onset": "along c", "lowest_plasmon_eV": 8.88, "interband_onset_eV": null, "reflectance_percent": {"450 nm": 60, "550 nm": 63, "633 nm": 64, "650 nm": 64}, "permittivity_at_633_nm": {"ε1": -7.1, "ε2": 26}, "interband_ε2": {"0.5 eV": 75, "0.75 eV": 65, "1 eV": 70, "1.25 eV": 51, "1.5 eV": 37, "2 eV": 26, "3 eV": 14, "5 eV": 6.8}, "plasmonic_quality_−ε1/ε2_at_633_nm": 0.27, "colour_CIELAB": {"L*": 84, "a*": -1, "b*": 2, "C*": 2}, "sunlight_absorbed_by_an_opaque_piece_percent": 34, "daylight_through_a_10_nm_film_percent": 18, "width_of_hyperbolic_range_eV": 0.0, "absorption_of_a_small_sphere_in_water_um2_per_um3": {"400 to 700 nm": 13, "700 to 1350 nm": 3.2}, "mean_interband_ε2_from_800_to_2500_nm": 59}, "ground_state": {"method": "r²SCAN", "program": "dft", "energy_above_hull_meV_per_atom": 0, "magnetic_order": "ferrimagnetic"}, "notes_on_the_results": {"notes": ["The free electrons' plasma energy is 3.46 eV (3.1 across c and 4.0 along c). The plasmon is given for light polarised along c, where the crystal conducts best. That polarisation's ε₁ first rises through zero at 0.64 eV, but with an ε₂ of 82 that is too damped to count as a plasmon. The lowest zero that is sharp, or has little loss, is the plasmon at 8.88 eV.", "For light polarised along c, the ε₂ of the transitions between bands is already over 1 at 0.3 eV, the lowest energy that is looked at, so no onset is given. A clear window, in which it stays under 1 just above the plasmon, is looked for only where the plasmon lies under 5 eV.", "At 633 nm, depending on the polarisation, it reflects 63% across c and 65% along c, a contrast of 2 points.", "The absorption of a small sphere of it in water has no strong, clear peak between 0.5 and 5 eV, but rises to 80 μm² per μm³ by 5 eV. The sphere's plasmon needs ε₁ near −3.5 and a small ε₂.", "From 0.85 eV to 1.17 eV, ε₁ is negative for one polarisation and positive for another, and that is the widest of several such stretches. But to count as hyperbolic it has to be larger in size than ε₂ in both, and no such range is 0.05 eV wide. Within that stretch it comes nearest at 0.99 eV, where ε is 15 + 66i across c and −20 + 83i along c.", "The remaining notes are on the crystal's structure and ground state.", "DFT often gives a metal weak moments that the real one lacks, so this one's may not be real."]}, "run_times": {"this_property": ["r²SCAN single point with independent-particle optics (6 atoms, 1,300 k-points, 63 empty bands, spin-polarised): 33 min on 4 vCPUs (AMD EPYC)."]}}